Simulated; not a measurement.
{"material": "Li(110) on B-ended ReB₂(0001) (rhenium diboride structure)", "family": "metal films on borides", "design": {"metal": "Li(110)", "substrate": "ReB2(0001):B"}, "interface": "Li(110) on B-ended ReB₂(0001) (rhenium diboride structure)", "metal_structure": "bcc", "model": "A clean film on a clean face, at 0 K. It is strained to a common cell with at least six of its atoms to a layer, and never to a smaller one or a multiple of that, even where the two lattices match, so it usually meets the face at many different sites. The work of adhesion is the work to part them, or twice the metal's surface energy if that is less. The contact angle follows from it by the Young–Dupré equation.", "method": "r²SCAN+rVV10 with PAW at 450 eV, in the DFT code. The learned potential PET-MAD searched for the face's reconstruction and the film's placing, and DFT relaxed the lowest that it found, with the ceramic's lower half held and the film's outer layers rigid. There is no dipole correction. Each material's crystal and surface energy, and an insulator's band edges, were calculated once beforehand, and aren't among this design's timed runs.", "check_against_measurements": {"summary": "The work of adhesion was compared with published wetting, mostly read at second hand (Samsonov 1973, Passerone 2006 and 2007, and others). Nearly all is of liquid drops, whose works were divided by 0.78, the median ratio of the liquids' measured tensions to the calculated surface energies. On 18 pairs, changes were 1.21 J/m² off, against 1.36 for predicting none. All 18 were calculated to wet fully, though 13 were measured at over 90°, perhaps on oxidised faces. Each value is then twice the metal's surface energy, whatever the substrate. With one disputed pair, Cu on TiB₂, the method is no better than predicting no change. The height is unchecked. Those pairs are all on TiB₂, ZrB₂ and HfB₂, so the other borides are unchecked, as are films of Sb, Bi and compounds.", "properties": {"work of adhesion": {"bar": "missed, with an error in a change of 1.21 J/m² where at most 0.45 was allowed, and 55% of signs right where 80% were needed", "least_change_taken_as_resolved": "1.3 J/m²"}}}, "warnings": ["This face's ending names its highest atoms, or an ionic crystal's highest cation, which needn't make up its whole outer plane."], "caution": "Some of these results are doubtful; see the notes after them.", "work_of_adhesion_J_per_m2": 1.1, "work_to_part_J_per_m2": 2.76, "work_to_part_before_sides_relax_J_per_m2": 3.05, "work_to_part_by_PET_MAD_J_per_m2": 2.85, "given_back_as_sides_relax_J_per_m2": {"film": 0.28, "ceramic": 0.01}, "contact_angle_degrees": 0, "metal_surface_energy_J_per_m2": 0.55, "ceramic_surface_energy_mean_of_both_faces_J_per_m2": 4.27, "first_layer_above_highest_ceramic_atom_angstrom": 1.58, "first_layer_to_nearest_ceramic_atom": {"Li–Re": {"least_angstrom": 3.25, "mean_angstrom": 3.27, "film_atoms": 7, "film_atoms_near_the_least": 7, "near_means_within_angstrom": 0.35}, "Li–B": {"least_angstrom": 2.28, "mean_angstrom": 2.29, "film_atoms": 7, "film_atoms_near_the_least": 7, "near_means_within_angstrom": 0.35}}, "in_the_top_angstrom_of_a_cell_of_the_bare_face": "2 B", "area_angstrom2": 58.2, "film_principal_strains": [0.0424, -0.0661], "angle_as_laid_between_film_shortest_in_plane_bond_and_face_shortest_repeat_degrees": 13.9, "k_mesh": [4, 3, 1], "crystals": ["ReB₂ is indexed in P63/mmc, with a = 2.897 Å, c = 7.457 Å, as DFT relaxed it. It started from the Crystallography Open Database's entry 2310090, which PET-MAD relaxed first."], "structure_relaxed_by_PET_MAD": {"cell_angstrom": [[-2.897, 5.018, 0.0], [-8.692, -5.018, 0.0], [0.0, 0.0, 32.986]], "elements": ["Re", "Re", "Re", "Re", "Re", "Re", "Re", "Re", "B", "B", "B", "B", "B", "B", "B", "B", "B", "B", "B", "B", "B", "B", "B", "B", "Re", "Re", "Re", "Re", "Re", "Re", "Re", "Re", "B", "B", "B", "B", "B", "B", "B", "B", "B", "B", "B", "B", "B", "B", "B", "B", "Re", "Re", "Re", "Re", "Re", "Re", "Re", "Re", "B", "B", "B", "B", "B", "B", "B", "B", "B", "B", "B", "B", "B", "B", "B", "B", "Re", "Re", "Re", "Re", "Re", "Re", "Re", "Re", "B", "B", "B", "B", "B", "B", "B", "B", "B", "B", "B", "B", "B", "B", "B", "B", "Li", "Li", "Li", "Li", "Li", "Li", "Li", "Li", "Li", "Li", "Li", "Li", "Li", "Li", "Li", "Li", "Li", "Li", "Li", "Li", "Li", "Li", "Li", "Li", "Li", "Li", "Li", "Li"], "positions_angstrom": [[-5.795, -1.673, 5.5], [-8.692, -1.673, 5.5], [-1.449, 0.836, 5.5], [-4.346, 0.836, 5.5], [-7.243, 0.836, 5.5], [-7.243, -4.182, 5.5], [-2.897, 3.346, 5.5], [-2.897, -1.673, 5.5], [-7.243, -0.836, 6.897], [-10.14, -0.836, 6.897], [-2.897, 1.673, 6.897], [-5.794, 1.673, 6.897], [-5.794, -3.345, 6.897], [-8.692, -3.345, 6.897], [-1.449, -0.836, 6.897], [-4.346, -0.836, 6.897], [-5.795, -1.673, 7.626], [-8.692, -1.673, 7.626], [-1.449, 0.836, 7.626], [-4.346, 0.836, 7.626], [-7.243, 0.836, 7.626], [-7.243, -4.182, 7.626], [-2.897, 3.346, 7.626], [-2.897, -1.673, 7.626], [-7.243, -0.836, 9.138], [-10.14, -0.836, 9.138], [-2.897, 1.673, 9.138], [-5.794, 1.673, 9.138], [-5.794, -3.345, 9.138], [-8.692, -3.345, 9.138], [-1.449, -0.836, 9.138], [-4.346, -0.836, 9.138], [-5.794, -1.673, 10.646], [-8.692, -1.673, 10.646], [-1.449, 0.836, 10.646], [-4.346, 0.836, 10.646], [-7.243, 0.836, 10.646], [-7.243, -4.182, 10.646], [-2.897, 3.346, 10.646], [-2.897, -1.673, 10.646], [-7.243, -0.836, 11.371], [-10.14, -0.836, 11.371], [-2.897, 1.673, 11.371], [-5.794, 1.673, 11.371], [-5.794, -3.345, 11.371], [-8.692, -3.345, 11.371], [-1.449, -0.836, 11.371], [-4.346, -0.836, 11.371], [-5.794, -1.673, 12.889], [-8.692, -1.673, 12.89], [-1.448, 0.836, 12.89], [-4.345, 0.837, 12.889], [-7.243, 0.836, 12.889], [-7.243, -4.182, 12.89], [-2.897, 3.346, 12.89], [-2.897, -1.673, 12.89], [-7.245, -0.837, 14.387], [-10.143, -0.837, 14.389], [-2.899, 1.672, 14.388], [-5.796, 1.672, 14.387], [-5.797, -3.346, 14.388], [-8.694, -3.346, 14.389], [-1.451, -0.837, 14.389], [-4.347, -0.836, 14.387], [-5.795, -1.673, 15.092], [-8.695, -1.674, 15.095], [-1.451, 0.835, 15.096], [-4.346, 0.837, 15.092], [-7.245, 0.837, 15.094], [-7.247, -4.183, 15.095], [-2.901, 3.345, 15.095], [-2.898, -1.673, 15.096], [-7.245, -0.837, 16.595], [-10.145, -0.838, 16.598], [-2.9, 1.674, 16.6], [-5.793, 1.672, 16.596], [-5.798, -3.345, 16.598], [-8.697, -3.345, 16.598], [-1.45, -0.835, 16.601], [-4.348, -0.832, 16.596], [-7.236, -2.513, 18.311], [-10.138, -2.506, 18.31], [-2.901, -0.002, 18.306], [-5.799, -0.005, 18.304], [-8.691, 0.005, 18.282], [-8.69, -5.015, 18.311], [-4.349, 2.508, 18.312], [-4.355, -2.515, 18.274], [-8.684, -1.672, 18.3], [-2.898, 3.347, 18.294], [-4.35, 0.834, 18.287], [-7.247, 0.835, 18.265], [-7.237, -4.178, 18.275], [-1.45, 0.837, 18.29], [-2.903, -1.678, 18.289], [-5.796, -1.68, 18.27], [-5.85, 1.663, 19.806], [-1.467, -0.828, 19.831], [-2.914, 1.682, 19.808], [-7.244, -0.822, 19.785], [-4.374, -0.88, 19.777], [-8.671, -3.342, 19.813], [-10.106, -0.79, 19.807], [-4.876, 2.77, 22.621], [-2.301, 1.376, 22.651], [0.157, -0.118, 22.622], [-6.912, 0.58, 22.628], [-4.391, -0.683, 22.672], [-8.917, -1.599, 22.615], [-6.394, -2.965, 22.082], [-4.673, 0.985, 25.029], [-2.189, -0.448, 25.029], [-2.603, 3.136, 25.029], [-6.742, -1.165, 25.029], [-4.259, -2.599, 25.029], [-8.812, -3.316, 25.029], [-9.225, 0.269, 25.029], [-4.88, 2.778, 27.486], [-2.396, 1.344, 27.486], [0.087, -0.09, 27.486], [-6.949, 0.627, 27.486], [-4.466, -0.807, 27.486], [-9.018, -1.524, 27.486], [-6.535, -2.957, 27.486]]}, "structure_relaxed_by_DFT": {"cell_angstrom": [[-2.897, 5.018, 0.0], [-8.692, -5.018, 0.0], [0.0, 0.0, 32.986]], "elements": ["Re", "Re", "Re", "Re", "Re", "Re", "Re", "Re", "B", "B", "B", "B", "B", "B", "B", "B", "B", "B", "B", "B", "B", "B", "B", "B", "Re", "Re", "Re", "Re", "Re", "Re", "Re", "Re", "B", "B", "B", "B", "B", "B", "B", "B", "B", "B", "B", "B", "B", "B", "B", "B", "Re", "Re", "Re", "Re", "Re", "Re", "Re", "Re", "B", "B", "B", "B", "B", "B", "B", "B", "B", "B", "B", "B", "B", "B", "B", "B", "Re", "Re", "Re", "Re", "Re", "Re", "Re", "Re", "B", "B", "B", "B", "B", "B", "B", "B", "B", "B", "B", "B", "B", "B", "B", "B", "Li", "Li", "Li", "Li", "Li", "Li", "Li", "Li", "Li", "Li", "Li", "Li", "Li", "Li", "Li", "Li", "Li", "Li", "Li", "Li", "Li", "Li", "Li", "Li", "Li", "Li", "Li", "Li"], "positions_angstrom": [[-5.795, -1.673, 5.5], [-8.692, -1.673, 5.5], [-1.449, 0.836, 5.5], [-4.346, 0.836, 5.5], [-7.243, 0.836, 5.5], [-7.243, -4.182, 5.5], [-2.897, 3.346, 5.5], [-2.897, -1.673, 5.5], [-7.243, -0.836, 6.897], [-10.14, -0.836, 6.897], [-2.897, 1.673, 6.897], [-5.794, 1.673, 6.897], [-5.794, -3.345, 6.897], [-8.692, -3.345, 6.897], [-1.449, -0.836, 6.897], [-4.346, -0.836, 6.897], [-5.795, -1.673, 7.626], [-8.692, -1.673, 7.626], [-1.449, 0.836, 7.626], [-4.346, 0.836, 7.626], [-7.243, 0.836, 7.626], [-7.243, -4.182, 7.626], [-2.897, 3.346, 7.626], [-2.897, -1.673, 7.626], [-7.243, -0.836, 9.138], [-10.14, -0.836, 9.138], [-2.897, 1.673, 9.138], [-5.794, 1.673, 9.138], [-5.794, -3.345, 9.138], [-8.692, -3.345, 9.138], [-1.449, -0.836, 9.138], [-4.346, -0.836, 9.138], [-5.794, -1.673, 10.646], [-8.692, -1.673, 10.646], [-1.449, 0.836, 10.646], [-4.346, 0.836, 10.646], [-7.243, 0.836, 10.646], [-7.243, -4.182, 10.646], [-2.897, 3.346, 10.646], [-2.897, -1.673, 10.646], [-7.243, -0.836, 11.371], [-10.14, -0.836, 11.371], [-2.897, 1.673, 11.371], [-5.794, 1.673, 11.371], [-5.794, -3.345, 11.371], [-8.692, -3.345, 11.371], [-1.449, -0.836, 11.371], [-4.346, -0.836, 11.371], [-5.796, -1.672, 12.872], [-8.693, -1.672, 12.871], [-1.449, 0.837, 12.872], [-4.348, 0.837, 12.872], [-7.245, 0.837, 12.872], [-7.245, -4.181, 12.872], [-2.899, 3.347, 12.872], [-2.898, -1.672, 12.871], [-7.246, -0.834, 14.377], [-10.142, -0.835, 14.377], [-2.898, 1.675, 14.377], [-5.797, 1.676, 14.377], [-5.797, -3.344, 14.379], [-8.694, -3.343, 14.378], [-1.451, -0.834, 14.378], [-4.347, -0.834, 14.376], [-5.797, -1.671, 15.066], [-8.696, -1.671, 15.072], [-1.453, 0.838, 15.071], [-4.348, 0.839, 15.067], [-7.246, 0.839, 15.068], [-7.248, -4.181, 15.067], [-2.902, 3.347, 15.069], [-2.9, -1.67, 15.072], [-7.245, -0.834, 16.584], [-10.146, -0.831, 16.583], [-2.902, 1.678, 16.584], [-5.796, 1.675, 16.583], [-5.802, -3.342, 16.59], [-8.694, -3.344, 16.586], [-1.451, -0.833, 16.588], [-4.352, -0.831, 16.582], [-7.24, -2.508, 18.263], [-10.14, -2.5, 18.26], [-2.904, 0.003, 18.264], [-5.807, 0.001, 18.265], [-8.695, 0.012, 18.255], [-8.69, -5.009, 18.275], [-4.355, 2.516, 18.271], [-4.362, -2.512, 18.251], [-8.688, -1.664, 18.239], [-2.903, 3.352, 18.232], [-4.357, 0.839, 18.224], [-7.252, 0.841, 18.222], [-7.241, -4.174, 18.226], [-1.453, 0.841, 18.233], [-2.913, -1.673, 18.236], [-5.801, -1.672, 18.221], [-5.854, 1.669, 19.855], [-1.464, -0.816, 19.867], [-2.92, 1.689, 19.836], [-7.248, -0.826, 19.85], [-4.383, -0.863, 19.829], [-8.67, -3.334, 19.865], [-10.115, -0.797, 19.854], [-4.75, 2.725, 22.599], [-2.22, 1.321, 22.62], [0.206, -0.145, 22.626], [-6.797, 0.559, 22.657], [-4.293, -0.775, 22.69], [-8.877, -1.592, 22.643], [-6.349, -2.991, 22.239], [-4.646, 0.966, 25.012], [-2.162, -0.468, 25.012], [-2.576, 3.117, 25.012], [-6.715, -1.185, 25.012], [-4.232, -2.618, 25.012], [-8.785, -3.335, 25.012], [-9.199, 0.249, 25.012], [-4.853, 2.758, 27.469], [-2.37, 1.324, 27.469], [0.114, -0.109, 27.469], [-6.922, 0.608, 27.469], [-4.439, -0.826, 27.469], [-8.992, -1.543, 27.469], [-6.508, -2.977, 27.469]]}, "work_of_adhesion_is_capped": "The calculated work to part is larger than the metal's own work of cohesion, so the work of adhesion is the latter. The work to part is the interface's, and a margin of under about 0.1 J/m² doesn't settle which would break first.", "notes_on_the_results": {"warnings": ["The first layer's atoms have moved sideways against one another by 1.2 Å in rms, so that layer has turned or rearranged under the rest of the film, and the results are for that structure. In PET-MAD this placing takes 2.85 J/m² to part, against a median of 3.12 for all 16.", "Relaxed from where they part, the two sides would give 2.86 J/m². The work to part is less, since a side lies lower when it's relaxed as it was first made."]}, "run_times": ["search of a film's placings with PET-MAD (124 atoms): 160 s on 16 vCPUs (Intel Xeon).", "r²SCAN+rVV10 relaxation of a slab, 5 runs (28 to 124 atoms): 29 to 216 s each on 16 vCPUs (AMD EPYC)."]}